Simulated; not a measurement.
{"formula": "CaY2S3", "space_group": "Immm", "property": "electric field gradients and quadrupole couplings", "method": {"name": "r²SCAN", "program": "dft", "known_error": "In our tests on 74 crystals, 83 quadrupole couplings of various elements lay typically 10% from the measured ones, and within 25% four times in five, though small ones can be far off."}, "notes": ["The gradients are for atoms at rest. Vzz is the tensor's principal value of largest size. A coupling is the size of eQVzz/h, for the isotope's tabulated quadrupole moment Q (Stone, IAEA, INDC(NDS)-0833, 2021). A site's number counts its element's sites in the structure's order."], "caution": "Some of these results are doubtful; see the notes after them.", "values": {"sites": {"Ca": {"Vzz_1e21_V_per_m2": -0.41, "asymmetry": 0.17, "isotope": "43Ca", "quadrupole_coupling_size_MHz": 0.407, "highest_NQR_line_MHz": 0.087}, "Y": {"Vzz_1e21_V_per_m2": 0.76, "asymmetry": 0.42}, "S1": {"Vzz_1e21_V_per_m2": -1.37, "asymmetry": 0.29, "Vzz_axis": "along b (towards a neighbouring Ca)", "isotope": "33S", "quadrupole_coupling_size_MHz": 2.29, "highest_NQR_line_MHz": 1.16}, "S2": {"Vzz_1e21_V_per_m2": 0.59, "asymmetry": 0.17, "Vzz_axis": "along b (towards a neighbouring Y)", "isotope": "33S", "quadrupole_coupling_size_MHz": 0.993, "highest_NQR_line_MHz": 0.499}}}, "structure": {"cell": {"a": 3.92, "b": 5.563, "c": 11.849}, "sites": [["Ca", "2a", 0, 0, 0], ["Y", "4i", 0, 0, 0.3352], ["S", "2d", 0.5, 0, 0.5], ["S", "4j", 0.5, 0, 0.1679]], "relaxed_in": "r²SCAN", "starting_structure": "a calculated one from the Alexandria database"}, "ground_state": {"method": "r²SCAN", "program": "dft", "energy_above_hull_meV_per_atom": 17, "magnetic_order": "none"}, "notes_on_the_results": {"notes": ["By Löwdin's projections, S1's p orbital along the axis of Vzz holds 1.63 electrons, and the two across it 1.58 each on average; S2's p orbital along the axis of Vzz holds 1.59 electrons, and the two across it 1.61 each on average. These counts move charge from anions to cations, so they compare only between sites with like neighbours, and to about 0.03 electron. In our tests an imbalance of under 0.2 electron followed the gradient poorly.", "At Ca and Y, a coarser mesh of k-points may change the gradient by up to a quarter, or by 0.04 × 10²¹ V/m² where it is small.", "The remaining notes are on the crystal's structure and ground state.", "The crystal lies 17 meV per atom above another structure of this formula, one built by analogy with a form of CaSm₂S₃, in space group P-3m1."]}, "run_times": {"this_property": ["r²SCAN single point with electric field gradients, 2 runs (6 atoms): 8 s (1,536 k-points) and 9 s (3,000 k-points) on 16 vCPUs (AMD EPYC).", "r²SCAN single point (6 atoms, 648 k-points): 14 s on 4 vCPUs (AMD EPYC).", "Together these used 5.5 vCPU-minutes."]}}